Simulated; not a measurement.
{"formula": "CrRh4", "space_group": "I4/mmm", "property": "plasma frequency and Fermi velocity", "method": {"name": "r²SCAN", "program": "The DFT code and BoltzTraP2 26.3.1", "known_error": "In our tests on 28 metals, its plasma frequencies missed the measured ones by 13% in the median and were mostly too high, most of all in the magnets Fe and FeSn, at 1.7 and 2.6 times the measured."}, "notes": ["BoltzTraP2 interpolated the bands from 1692 irreducible k-points. The sums over the Fermi surface are at 300 K, without spin–orbit coupling. The plasma frequency is Drude's, unscreened. All electrons are taken to have one mean free path λ, which isn't calculated. Correlations that make electrons heavier are left out.", "These are the figures of the magnetic order that is given, and can change much with that order.", "The remaining notes are on the crystal's structure and ground state.", "Another structure of this formula, one from Alexandria in space group I4/m, lies 9 meV per atom below the crystal.", "r²SCAN puts the magnetic metals Cr, Fe and Co too low in energy beside many of their compounds, so one that has been made can seem unstable, most of all where that element is among its competing phases.", "r²SCAN can give a metal moments that are too large, or that the real one lacks, and can choose the wrong order."], "structure": {"cell": {"a": 2.682, "c": 18.898}, "sites": [["Cr", "2a", 0, 0, 0], ["Rh", "4e", 0, 0, 0.2005], ["Rh", "4e", 0, 0, 0.4023]], "relaxed_in": "r²SCAN", "starting_structure": "a calculated one from the Alexandria database"}, "values": {"plasma_frequency_eV": 5.22, "rms_fermi_velocity_1e5_m_per_s": 3.69, "resistivity_times_mean_free_path_1e-16_ohm_m2": 7.42, "lowest_plasma_frequency_eV": 3.17, "highest_plasma_frequency_eV": 5.99, "resistivity_times_mean_free_path_along_best_axis_1e-16_ohm_m2": 5.85, "resistivity_times_mean_free_path_along_worst_axis_1e-16_ohm_m2": 15.9}, "ground_state": {"method": "r²SCAN", "program": "dft", "energy_above_hull_meV_per_atom": 45, "magnetic_order": "antiferromagnetic"}, "notes_on_the_results": {"notes": ["The plasma frequency is 5.99 eV in the ab plane and 3.17 along c, with a root mean square of 5.22. On their own k-mesh, these sums have 1.04 states per eV and atom at the Fermi level.", "The resistivity times λ is 5.85 × 10⁻¹⁶ Ω m² in the ab plane and 15.9 along c, with a harmonic mean of 7.42."]}, "run_times": {"this_property": ["r²SCAN single point with band energies, 11 runs (10 atoms, 640 k-points, spin-polarised): from 18 s (bands at 108 k-points) to 66 s (bands at 320 k-points) on 16 vCPUs (Intel Xeon), summing to 7.2 min.", "BoltzTraP2, band interpolation and Boltzmann transport, 4 runs (10 atoms, 26 bands): from 7 s (275 irreducible k-points) to 23 s (1,692 irreducible k-points) on 4 vCPUs (AMD EPYC), summing to 50 s.", "Together these used 2.0 vCPU-hours."]}}